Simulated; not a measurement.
{"formula": "ScZrTiIn", "space_group": "P4/nmm", "property": "magnetic moments under pressure", "method": {"name": "r²SCAN, from cells of slightly less and more volume with the shape and atoms relaxed, at 0 K", "program": "dft", "known_error": "In our tests of r²SCAN on three strongly magnetic metals, the net moment's fall with pressure was within 12% of the measured one in two of them, but three times too small in YFe₂, and in 29 crystals whose d ln m/d ln V was 1 or more, another meta-GGA found no magnetic order in half, and typically differed by a factor of two in the rest."}, "notes": ["The remaining notes are on the crystal's structure and ground state.", "r²SCAN can give a metal moments that are too large, or that the real one lacks, and can choose the wrong order."], "caution": "The crystal's structure or ground state is in some doubt; see the notes after the results.", "values": {"log_moment_slope_with_log_volume": 3.99, "hydrostatic_bulk_modulus_GPa": 82.7}, "structure": {"origin_choice": 2, "cell": {"a": 4.313, "c": 9.139}, "sites": [["Sc", "2a", 0.75, 0.25, 0], ["Zr", "2c", 0.25, 0.25, 0.2654], ["Ti", "2b", 0.75, 0.25, 0.5], ["In", "2c", 0.25, 0.25, 0.7371]], "relaxed_in": "r²SCAN", "starting_structure": "a calculated one from the Alexandria database"}, "ground_state": {"method": "r²SCAN", "program": "dft", "energy_above_hull_meV_per_atom": 97, "magnetic_order": "antiferromagnetic"}, "notes_on_the_results": {"notes": ["With 2% less and more volume (steps of 0.02 in ln V), and the shape and atoms relaxed, in the same magnetic order, the pressure changes by +1.72 and −1.59 GPa, which is a bulk modulus of 82.7 GPa. Each 1% of volume changes a by 0.31% and c by 0.38%.", "The integral of the spin density's size, which is 0.43 μB per atom, changes by −8.12% when squeezed and by +7.84% when stretched, so d ln m/d ln V is 3.99.", "The remaining notes are on the crystal's structure and ground state.", "In its magnetic order, a distortion strains the crystal by up to 0.7% and shifts atoms by up to 0.03 Å, which is averaged out in the structure that is given."]}, "run_times": {"this_property": ["r²SCAN relaxation in a fixed cell, 7 runs (16 atoms, 252 k-points, spin-polarised): from 37 s (1 step) to 2.8 min (4 steps) on 16 vCPUs, summing to 13 min."]}}